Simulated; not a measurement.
{"formula": "V12Ga3Sn", "space_group": "Pmmm", "property": "Mössbauer parameters", "of": {"nucleus": "119Sn"}, "method": {"name": "r²SCAN", "program": "dft", "known_error": "In our tests its isomer shifts missed 27 measured ones by 0.12 mm/s on average, and its splittings were typically a quarter off, and too large for tin(II)."}, "notes": ["The parameters are for atoms at rest. Velocities are for the γ ray of 23.87 keV. The splitting has the sign of eQVzz, for the excited level's tabulated quadrupole moment Q of −132 mb (Stone, IAEA, INDC(NDS)-0833, 2021).", "The hyperfine field rests on the calculated magnetic order, leaves out its orbital and dipolar parts, and isn't given as a value. At Sb in Pd₂MnSb it was 15% too large (Phys. Rev. C 13, OSTI 7362589).", "The isomer shift is against CaSnO₃ or SnO₂, from the density at the nucleus by a straight line that is fitted to the measured shifts of 27 sites. How well it ranks similar crystals hasn't been tested.", "Spin–orbit coupling is left out, which can move the gradients at and beside Sn. In our tests it moved some heavy elements' by next to nothing, and Bi's in Bi₂Se₃ by over half.", "The gradients are those of the magnetic state, whose order, uneven filling of the orbitals or slight distortion can give a site a gradient or an asymmetry that the structure's symmetry forbids.", "The remaining notes are on the crystal's structure and ground state.", "r²SCAN can give a metal moments that are too large, or that the real one lacks, and can choose the wrong order."], "caution": "The crystal's structure or ground state is in some doubt; see the notes after the results.", "values": {"sites": {"Sn": {"isomer_shift_mm_per_s": 1.47, "quadrupole_splitting_mm_per_s": -0.17, "Vzz_1e21_V_per_m2": 1.93, "asymmetry": 0.73, "Vzz_axis": "along c", "contact_hyperfine_field_T": null}}}, "structure": {"cell": {"a": 4.826, "b": 4.859, "c": 9.668}, "sites": [["V", "2i", 0.2536, 0, 0], ["V", "2j", 0.2415, 0, 0.5], ["V", "2r", 0, 0.5, 0.1215], ["V", "2r", 0, 0.5, 0.3645], ["V", "4v", 0.5, 0.2474, 0.2427], ["Ga", "1f", 0.5, 0.5, 0], ["Ga", "2q", 0, 0, 0.2493], ["Sn", "1h", 0.5, 0.5, 0.5]], "relaxed_in": "r²SCAN", "starting_structure": "a calculated one from the Alexandria database"}, "ground_state": {"method": "r²SCAN", "program": "dft", "energy_above_hull_meV_per_atom": 44, "magnetic_order": "antiferromagnetic"}, "notes_on_the_results": {"notes": ["At Sn the calculation gives a contact hyperfine field of size 1.5 T.", "By Löwdin's projections, Sn's valence shell holds 1.32 s and 3.40 p electrons, of which the p orbital along the axis of Vzz holds 1.12 electrons, and the two across it 1.14 each on average. These counts move charge from anions to cations, so they compare only between sites with like neighbours, and to about 0.03 electron. In our tests an imbalance of under 0.2 electron followed the gradient poorly. In a few test crystals an s electron was worth about +3.6 mm/s of shift, and a p electron −0.4.", "The remaining notes are on the crystal's structure and ground state.", "In its magnetic order, a distortion strains the crystal by up to 0.8% and shifts atoms by up to 0.05 Å, which is averaged out in the structure that is given."]}, "run_times": {"this_property": ["r²SCAN single point with electric field gradients, 2 runs (32 atoms, spin-polarised): 8.2 min (144 k-points) and 12 min (224 k-points) on 16 vCPUs (AMD EPYC).", "r²SCAN single point (32 atoms, 192 k-points, spin-polarised): 11 min on 16 vCPUs (AMD EPYC).", "Together these used 8.1 vCPU-hours."]}}